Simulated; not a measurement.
{"formula": "LaYAs", "space_group": "I4/mmm", "property": "plasma frequency and Fermi velocity", "method": {"name": "r²SCAN+rVV10", "program": "The DFT code and BoltzTraP2 26.3.1", "known_error": "In our tests on 28 metals, its plasma frequencies missed the measured ones by 13% in the median and were mostly too high, most of all in the magnets Fe and FeSn, at 1.7 and 2.6 times the measured."}, "notes": ["BoltzTraP2 interpolated the bands from 13427 irreducible k-points. The sums over the Fermi surface are at 300 K, without spin–orbit coupling. The plasma frequency is Drude's, unscreened. All electrons are taken to have one mean free path λ, which isn't calculated. Correlations that make electrons heavier are left out.", "These are the figures of the magnetic order that is given, and can change much with that order."], "caution": "The crystal's structure or ground state is in some doubt; see the notes after the results.", "structure": {"cell": {"a": 4.267, "c": 16.905}, "sites": [["La", "4c", 0, 0.5, 0], ["Y", "4e", 0, 0, 0.182], ["As", "4e", 0, 0, 0.3544]], "relaxed_in": "r²SCAN+rVV10", "starting_structure": "a calculated one from the Alexandria database"}, "values": {"plasma_frequency_eV": 3.83, "rms_fermi_velocity_1e5_m_per_s": 4.63, "resistivity_times_mean_free_path_1e-16_ohm_m2": 17.4, "lowest_plasma_frequency_eV": 1.93, "highest_plasma_frequency_eV": 4.49, "resistivity_times_mean_free_path_along_best_axis_1e-16_ohm_m2": 13.3, "resistivity_times_mean_free_path_along_worst_axis_1e-16_ohm_m2": 44.4, "spin_polarisation_of_current_percent": 11}, "ground_state": {"method": "r²SCAN+rVV10", "program": "dft", "energy_above_hull_meV_per_atom": 92, "magnetic_order": "ferromagnetic", "kind_of_order_is_decided_in_this_method": false}, "notes_on_the_results": {"notes": ["The plasma frequency is 4.49 eV in the ab plane and 1.93 along c, with a root mean square of 3.83.", "The resistivity times λ is 13.3 × 10⁻¹⁶ Ω m² in the ab plane and 44.4 along c, with a harmonic mean of 17.4.", "The mean plasma frequency is 2.86 eV for the majority spin and 2.55 eV for the minority spin, which add in squares. In these sums the two spins have 0.35 and 0.32 states per eV and atom, with root-mean-square velocities of 4.81 and 4.43 × 10⁵ m/s. With one relaxation time, the current's spin polarisation is 11%, in favour of the majority spin.", "The remaining notes are on the crystal's structure and ground state.", "The magnetic order is undecided, since a rougher run with opposed spins, which are slight within the atomic spheres, ended near or below parallel spins and wasn't followed up. DFT often gives a metal weak moments that the real one lacks, so this one's may not be real."]}, "run_times": {"this_property": ["r²SCAN+rVV10 single point with band energies, 28 runs (6 atoms, 512 k-points, spin-polarised): from 13 s (bands at 60 k-points) to 68 s (bands at 1,221 k-points) on 16 vCPUs, summing to 15 min.", "BoltzTraP2, band interpolation and Boltzmann transport, 5 runs (6 atoms, 11 bands): from 5 s (60 irreducible k-points) to 37 s (2,208 irreducible k-points) on 4 vCPUs (AMD EPYC), summing to 66 s.", "BoltzTraP2, band interpolation and Boltzmann transport, 2 runs (6 atoms, 11 bands): 2.6 min (5,957 irreducible k-points) and 15 min (13,427 irreducible k-points) on 32 vCPUs.", "Together these used 14 vCPU-hours."]}}